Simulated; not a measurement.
{"formula": "Ru2TeSe3", "space_group": "Pm", "property": "optical response and colour of a metal", "method": {"name": "r²SCAN+rVV10", "program": "dft", "known_error": "In our tests on 21 metals, its reflectance near 633 nm missed the measured one by 4 percentage points in the median, but by 19 to 28 in copper, TiN and AuAl₂, and in an earlier test by 38 in VN."}, "notes": ["The spectrum is that of independent particles, without local fields or spin–orbit coupling. The free electrons' damping isn't calculated, but taken as 0.1 eV. The transitions between bands are smeared by 0.1 eV, and their lifetimes, which would smooth peaks and dips, are left out.", "A reflectance is a flat surface's at normal incidence, and the colour is that of its mirror reflection in daylight. They and ε are means over polarisations. The film is free-standing and has that mean ε, and the sunlight is AM1.5G. The sphere is far smaller than the wavelength, and a value for a range is a mean over photon energy. The dip is the lowest clear local minimum from 390 to 750 nm, and its place is only rough.", "Local fields would change ε most for light polarised perpendicular to its layers."], "structure": {"cell": {"a": 5.859, "b": 3.636, "c": 5.927, "beta": 92.08}, "sites": [["Ru", "1a", 0, 0, 0], ["Ru", "1b", 0.0018, 0.5, 0.6105], ["Te", "1a", 0.7571, 0, 0.3823], ["Se", "1a", 0.277, 0, 0.7158], ["Se", "1b", 0.1995, 0.5, 0.2253], ["Se", "1b", 0.7261, 0.5, 0.8928]], "relaxed_in": "r²SCAN+rVV10", "starting_structure": "a calculated one from the Open Quantum Materials Database"}, "values": {"unscreened_plasma_energy_of_free_electrons_eV": null, "polarisation_of_plasmon_and_onset": "none, as they are those of the mean ε", "lowest_plasmon_eV": null, "interband_onset_eV": null, "reflectance_percent": {"450 nm": 45, "550 nm": 44, "633 nm": 46, "650 nm": 46}, "permittivity_at_633_nm": {"ε1": 10, "ε2": 18}, "dip_in_reflectance": {"wavelength_nm": 530, "reflectance_percent": 44}, "interband_ε2": {"0.5 eV": 6.0, "0.75 eV": 7.4, "1 eV": 12, "1.25 eV": 24, "1.5 eV": 23, "2 eV": 18, "3 eV": 15, "5 eV": 7.8}, "colour_CIELAB": {"L*": 73, "a*": 1, "b*": 0, "C*": 1}, "sunlight_absorbed_by_an_opaque_piece_percent": 52, "daylight_through_a_10_nm_film_percent": 25, "width_of_hyperbolic_range_eV": 0.0, "absorption_of_a_small_sphere_in_water_um2_per_um3": {"400 to 700 nm": 11, "700 to 1350 nm": 3.3}, "mean_interband_ε2_from_800_to_2500_nm": 15}, "ground_state": {"method": "r²SCAN+rVV10", "program": "dft", "energy_above_hull_meV_per_atom": 142, "magnetic_order": "none"}, "notes_on_the_results": {"notes": ["In this method it is a semimetal, whose few free carriers depend on how the Fermi level is smeared. Their plasma energy comes out about 0.9 eV (1.2 at 10° from a, 0.9 nearly perpendicular to the ab plane and 0.7 along b), which is too rough to count as a value, and the plasmon gets none either.", "Up to 8 eV, the mean ε₂ of the transitions between bands has a local peak of 24 at 1.3 eV. It is already over 1 at 0.3 eV, the lowest energy that is looked at, so no onset is given.", "At 633 nm, depending on the polarisation, the reflectance runs from 40 to 49%, a contrast of 10 points by the unrounded values.", "The absorption of a small sphere of it in water has no strong, clear peak between 0.5 and 5 eV, but rises to 66 μm² per μm³ by 5 eV. The sphere's plasmon needs ε₁ near −3.5 and a small ε₂.", "From 3.38 eV to 5.46 eV, ε₁ is negative for one polarisation and positive for another, and that is the widest of several such stretches. But to count as hyperbolic it has to be larger in size than ε₂ in both, and no such range is 0.05 eV wide. Within that stretch it comes nearest at 4.56 eV, where ε is −5.6 + 7.9i along b and 7.0 + 9.2i at 5° from a.", "The remaining notes are on the crystal's structure and ground state.", "Spin–orbit coupling takes the ground state's density of states at the Fermi level from 0.15 to 0.11 per eV per atom."]}, "run_times": {"this_property": ["r²SCAN+rVV10 single point with independent-particle optics (6 atoms, 480 k-points, 120-point k-mesh for the optics, 96 bands, k·p interpolation between the k-points): 2.0 min on 4 vCPUs (AMD EPYC)."]}}